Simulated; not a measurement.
{"formula": "Na2Fe(CO3)(PO4)", "space_group": "P2_1/m", "property": "Bader charges", "method": {"name": "r²SCAN+U (U = 2.5 eV on Fe), with Bader's analysis of the density", "program": "our DFT code", "known_error": "In our tests on over 100 crystals, our DFT code's and VASP's mean charges of an element differed by 0.01 e in the median, and by about 0.3 e at most, in perchlorates, where our DFT code's match a calculation with all the electrons."}, "notes": ["Sites are numbered by element in the order of the structure's list, and are given only where an element's atoms differ by 0.05 e or more.", "A Bader charge is not an oxidation state: in a salt it's usually smaller, and in an alloy it also counts how the atoms share the space.", "Our own script averages the atoms' charges, and gives any maximum of the density on a bond between two like atoms of a non-metal or metalloid to those atoms.", "The remaining notes are on the crystal's structure and ground state.", "In our tests on oxides, the gap in r²SCAN with a U missed measured ones by 0.5 eV on average, and was about as often too wide as too narrow.", "r²SCAN+U can choose the wrong magnetic order, or give one to a crystal that really has none."], "values": {"mean_charges_e": {"Na": 0.9, "Fe": 1.98, "C": 2.38, "P": 3.88, "O": -1.43}, "charges_of_unlike_sites_e": {"O1": -1.28, "O2": -1.34, "O3": -1.53, "O4": -1.27, "O5": -1.54, "O6": -1.54}, "mean_basin_volumes_Å3": {"Na": 8.6, "Fe": 8.0, "C": 3.4, "P": 2.8, "O": 16.3}}, "structure": {"cell": {"a": 5.176, "b": 6.514, "c": 8.914, "beta": 91.1}, "sites": [["Na", "4f", 0.2362, 0.0049, 0.2741], ["Fe", "2e", 0.213, 0.25, 0.8585], ["C", "2e", 0.2745, 0.25, 0.5813], ["P", "2e", 0.7162, 0.25, 0.0732], ["O", "2e", 0.0466, 0.25, 0.6392], ["O", "2e", 0.3163, 0.25, 0.4445], ["O", "2e", 0.4168, 0.25, 0.0502], ["O", "2e", 0.4612, 0.25, 0.6833], ["O", "2e", 0.8412, 0.25, 0.9173], ["O", "4f", 0.2001, 0.5587, 0.8388]], "relaxed_in": "r²SCAN+U (U = 2.5 eV on Fe)", "starting_structure": "a calculated one from the Materials Project"}, "ground_state": {"method": "r²SCAN+U", "program": "our DFT code", "energy_above_hull_meV_per_atom": 3, "magnetic_order": "antiferromagnetic"}, "notes_on_the_results": {"notes": ["The basins leave out 3% of the cell, where the density is under 0.001 electrons per bohr³."]}, "run_times": {"this_property": ["Our DFT code, r²SCAN+U single point with Bader charges (48 atoms, 60 k-points, spin-polarised): 1.7 min on 16 vCPUs (Intel Xeon)."]}}